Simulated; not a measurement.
{"formula": "NH4Li(NH3)4PNH2S3·NH3", "space_group": "P-1", "property": "orbital make-up of the electronic states", "method": {"name": "r²SCAN+rVV10, with Löwdin's projections of the states", "program": "our DFT code", "known_error": "In our tests on 61 crystals, our DFT code and VASP agreed within 0.05 eV on a centre and 1 point on a share nine times in ten, but another choice of orbitals often changes a share by 10 to 60% of itself, and typically moves a centre by 0.1 eV, or by 0.3 for an early metal's d and 0.7 for a metal's p."}, "notes": ["Our DFT code projects the states on free atoms' orbitals, made orthogonal by Löwdin's method, and our own script averages over energy, so counts and shares are approximate.", "A shell's centre is the mean energy of the middle 80% of its filled states, over all its element's atoms, and its marks are the means around their 10% and 90% points. Its count includes its share of the bonds, so a formally empty shell has one too.", "What a shell has below the lowest energy that is counted, as in the 2s bands of N, O and F, is left out, so its count can be short.", "Energies are from the valence-band top, and states are counted down to −12 eV. A shell may have gaps between its marks, so its centre is a mean and needn't be a level. Weight in a distant band can pull a mark far out, and the centre too.", "The shares of the highest filled and the lowest empty state are means over any states that are degenerate with them. Those within 0.3 eV can differ, since a flatter band nearby can outweigh that state.", "The remaining notes are on the crystal's structure and ground state.", "In a crystal of molecules, the gap in r²SCAN+rVV10 was typically 35 to 45% narrower than by G₀W₀ in our tests."], "caution": "Some of these results are doubtful; see the notes after them.", "structure": {"cell": {"a": 7.046, "b": 7.031, "c": 13.005, "alpha": 87.92, "beta": 88.39, "gamma": 74.45}, "sites": [["Li", "2i", 0.0637, 0.28, 0.4141], ["P", "2i", 0.4519, 0.683, 0.8008], ["N", "2i", 0.0086, 0.4571, 0.6688], ["N", "2i", 0.0161, 0.1758, 0.915], ["N", "2i", 0.128, 0.0652, 0.3031], ["N", "2i", 0.1793, 0.7668, 0.5083], ["N", "2i", 0.2629, 0.6772, 0.8836], ["N", "2i", 0.3172, 0.2367, 0.4954], ["N", "2i", 0.3741, 0.8499, 0.0961], ["H", "2i", 0.0085, 0.6768, 0.1003], ["H", "2i", 0.0024, 0.033, 0.2811], ["H", "2i", 0.0217, 0.3411, 0.6223], ["H", "2i", 0.0622, 0.1512, 0.9887], ["H", "2i", 0.0997, 0.548, 0.2785], ["H", "2i", 0.1291, 0.1033, 0.8681], ["H", "2i", 0.1395, 0.4307, 0.7055], ["H", "2i", 0.1625, 0.9028, 0.4745], ["H", "2i", 0.1367, 0.6797, 0.8469], ["H", "2i", 0.1719, 0.1446, 0.2442], ["H", "2i", 0.2635, 0.6698, 0.458], ["H", "2i", 0.2357, 0.9359, 0.3073], ["H", "2i", 0.2245, 0.8464, 0.0899], ["H", "2i", 0.2642, 0.7633, 0.5711], ["H", "2i", 0.2952, 0.5618, 0.9359], ["H", "2i", 0.3433, 0.3509, 0.5334], ["H", "2i", 0.3567, 0.1185, 0.5454], ["H", "2i", 0.3808, 0.9933, 0.1043], ["H", "2i", 0.4158, 0.2094, 0.4351], ["H", "2i", 0.4317, 0.7657, 0.1608], ["H", "2i", 0.455, 0.7919, 0.0319], ["S", "2i", 0.3185, 0.3405, 0.1018], ["S", "2i", 0.3692, 0.9477, 0.7271], ["S", "2i", 0.4932, 0.545, 0.2968]], "relaxed_in": "r²SCAN+rVV10", "starting_structure": "a measured one from the Crystallography Open Database"}, "values": {"filled_shells": {"P 3p": {"electrons_per_atom": 1.7, "centre_eV": -4.68, "lower_mark_eV": -7.4, "upper_mark_eV": -3.2}, "N 2p": {"electrons_per_atom": 4.3, "centre_eV": -5.45, "lower_mark_eV": -8.1, "upper_mark_eV": -1.9}, "H 1s": {"electrons_per_atom": 0.5, "centre_eV": -7.06, "lower_mark_eV": -8.3, "upper_mark_eV": -5.5}, "S 3p": {"electrons_per_atom": 4.7, "centre_eV": -1.42, "lower_mark_eV": -4.6, "upper_mark_eV": -0.2}}, "shares_within_0.3_eV_of_the_valence_band_top_percent": {"S 3p": 91, "N 2p": 7, "H 1s": 1, "the rest": 2}, "shares_within_0.3_eV_of_the_conduction_band_bottom_percent": {"S 3p": 28, "H 1s": 18, "P 3p": 5, "N 2p": 3, "the rest": 45}, "shares_of_the_highest_filled_state_percent": {"S 3p": 92, "N 2p": 5, "H 1s": 1, "the rest": 1}, "shares_of_the_lowest_empty_state_percent": {"H 1s": 27, "S 3p": 17, "N 2p": 2, "P 3p": 2, "the rest": 51}}, "ground_state": {"method": "r²SCAN+rVV10", "program": "our DFT code", "energy_above_hull_meV_per_atom": 0, "magnetic_order": "none"}, "notes_on_the_results": {"notes": ["The rest of the states lies in shells that aren't named, such as most elements' outer s, or in no orbital, as between the atoms. At the conduction-band bottom it is so large that the named shells are a poor description. Most metals' empty p shells aren't projected on, so their neighbours' counts and shares take in part of that weight.", "The remaining notes are on the crystal's structure and ground state.", "Its volume ends 6% smaller than in the measured structure from which it began. The calculation leaves out thermal and zero-point expansion."]}, "run_times": {"this_property": ["Our DFT code, r²SCAN+rVV10 single point with density of states (66 atoms, 48 k-points, 320-point k-mesh for the density of states): 1.9 min on 16 vCPUs (AMD EPYC)."]}}